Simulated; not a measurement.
{"formula": "Sc2RhPuO8", "space_group": "Cmmm", "property": "relaxed structure and formation energy", "method": {"name": "r²SCAN+U (U = 1 eV on Pu)", "program": "dft", "known_error": "On 18 oxides and halides of Np and Pu in our tests, each left out of the fit of its elements' energies, it missed measured formation enthalpies by 0.04 eV per atom on average, but, partly against estimated enthalpies, it put some halides 0.05 to 0.27 too low."}, "notes": ["A learned potential took the relaxation's first steps, and DFT finished it. No distortion of lower symmetry was looked for, except any that an order of spins or orbitals brings, so the crystal may be unstable against one.", "The values with spin–orbit coupling rest on a further run, with no atom moved and the spins started along c. All the others leave it out.", "The hull is built from a list of measured and predicted phases of these elements, in the same method. Most of those were relaxed by a learned potential and then loosely by DFT, which in a few left the potential's cell as it was.", "The energies of the metals with a U, and of O₂, F₂ and Cl₂, each have a shift that is fitted to measured formation enthalpies.", "The density takes Pu's mass number as 244.", "A label such as O1 counts that element's sites, in the structure's order.", "The formation energy is relative to hcp Sc (ferromagnetic in r²SCAN, unlike the real metal; the moments lower that metal by about 40 meV per Sc atom), fcc Rh, Pu's fitted energy and O₂'s fitted energy.", "Our list of phases has no other structure of this formula, so none was compared.", "The moments on plutonium are the spins alone, without the orbital moment, which opposes the spin and is usually as large or larger. The real moments on plutonium, and their order, may be quite different, or they may vanish.", "Plutonium has no stable isotope, so this crystal is radioactive.", "Its gap is called direct or indirect in the zone of the magnetic cell, which is twice as large as the crystal's primitive cell and folds its bands.", "The formation energy isn't corrected for spin–orbit coupling.", "The magnetic orders were compared without spin–orbit coupling, which is strong on Rh, and can change which is lowest.", "r²SCAN+U can choose the wrong magnetic order, or give one to a crystal that really has none."], "caution": "Some of these results are doubtful; see the notes after them.", "values": {"formation_energy_eV_per_atom": -2.688, "energy_above_hull_meV_per_atom": 123, "band_gap_eV": 0.1, "gap_is_direct": false, "least_direct_gap_eV": 0.24, "density_g_per_cm3": 6.41, "volume_Å3_per_atom": 12.2, "magnetic_order": "antiferromagnetic", "kind_of_order_is_decided_in_this_method": true, "net_moment_μB_per_formula_unit": 0.0, "band_gap_with_spin_orbit_eV": 0.11, "dimensions_of_bonding": 3, "is_polar": false, "nearest_neighbours_Å": {"Rh–O": 1.95, "Pu–O": 2.03, "Sc–O": 2.06}, "neighbours": {"Sc": "6 O (2 at 2.06, 2 at 2.12 and 2 at 2.13 Å) [ScO₆ octahedron, angles 76 to 100°]", "Rh": "6 O (2 at 1.95 and 4 at 2.01 Å) [RhO₆ octahedron, angles 81 to 99°]", "Pu": "6 O (2 at 2.03 and 4 at 2.12 Å) [PuO₆ octahedron, angles 76 to 104°]", "O1": "1 Rh at 1.95 Å and 2 Sc at 2.06 Å", "O2": "1 Pu at 2.03 Å and 2 Sc at 2.12 Å", "O3": "1 Rh at 2.01 Å, 1 Pu at 2.12 Å and 1 Sc at 2.13 Å"}, "shortest_distances_of_other_pairs_Å": {"Sc–Sc": 3.05, "Rh–Pu": 3.19, "Sc–Rh": 3.67, "Sc–Pu": 3.73}, "lowest_mixture_of_other_formulas": [{"formula": "Sc2O3", "space_group": "Ia-3", "share_of_atoms": 0.417, "formation_energy_eV_per_atom": -3.946, "structure_is_from": "the Materials Project"}, {"formula": "PuO2", "space_group": "Fm-3m", "share_of_atoms": 0.25, "formation_energy_eV_per_atom": -3.613, "structure_is_from": "the Materials Project"}, {"formula": "RhO2", "space_group": "P4_2/mnm", "share_of_atoms": 0.25, "formation_energy_eV_per_atom": -1.055, "structure_is_from": "the Materials Project"}, {"formula": "O2", "share_of_atoms": 0.083}], "energy_above_that_mixture_meV_per_atom": 123}, "structure": {"cell": {"a": 6.67, "b": 6.867, "c": 6.39}, "sites": [["Sc", "4k", 0, 0, 0.2389], ["Rh", "2b", 0.5, 0, 0], ["Pu", "2c", 0.5, 0, 0.5], ["O", "4g", 0.208, 0, 0], ["O", "4h", 0.1951, 0, 0.5], ["O", "8n", 0, 0.3099, 0.2392]], "relaxed_in": "r²SCAN+U (U = 1 eV on Pu)", "before_relaxation": {"source": "a calculated one from the Alexandria database", "space_group": "Cmmm", "cell": {"a": 6.758, "b": 7.023, "c": 6.334}, "sites": [["Sc", "4k", 0, 0, 0.237], ["Rh", "2b", 0.5, 0, 0], ["Pu", "2c", 0.5, 0, 0.5], ["O", "4g", 0.2025, 0, 0], ["O", "4h", 0.1999, 0, 0.5], ["O", "8n", 0, 0.3104, 0.2474]]}}, "notes_on_the_results": {"notes": ["Through its 6 O, Sc shares edges with 2 Sc, and corners with 4 Rh and 4 Pu. Through its 6 O, Rh shares edges with 2 Pu, and corners with 8 Sc. Through its 6 O, Pu shares edges with 2 Rh, and corners with 8 Sc.", "An order of the f orbitals strains the crystal by up to 0.3% and shifts atoms by up to 0.01 Å, which is averaged out in the structure that is given.", "Occupations of the f shells' natural orbitals, out of 1 for each spin, with U = 1 eV on Pu: Pu, majority 0.99, 0.98, 0.67, 0.46, 0.32, 0.20, 0.15 and minority 0.28, 0.23, 0.20, 0.12, 0.11, 0.07, 0.01. These 5f orbitals are found without spin–orbit coupling, which would mix them, so the real states are combinations of them.", "The electrons with a U may settle in several states, and this is the lowest that a search found in this cell. The orbitals with a U have less symmetry than the starting structure, and the atoms were free to follow.", "Spin–orbit coupling changes the gap by at most a third, and on average narrows the direct gaps by under a third of the least one, so the bands are taken not to be inverted by it.", "The crystal has moments on Rh, which has no U, and in our tests on such compounds so narrow a gap in r²SCAN+U was typically a seventh of HSE06's."]}, "run_times": {"relaxation_and_ground_state": ["The learned potential PET-OMat, first guess at the structure, which DFT may not use (12 atoms): 10 s on 4 vCPUs (AMD EPYC).", "r²SCAN+U single point, 15 runs: from 16 s to 1.9 min (both of those: 12 atoms, 72 k-points, spin-polarised) on 4 vCPUs, summing to 13 min.", "r²SCAN+U single point, 8 runs (spin-polarised): from 25 s to 61 s (both of those: 24 atoms, 72 k-points, light settings) on 16 vCPUs (Intel Xeon), summing to 5.5 min.", "r²SCAN+U search for the lowest filling of the orbitals, 3 runs (spin-polarised, light settings): from 42 s (24 atoms, 12 k-points) to 53 s (12 atoms, 3×3×3 k-mesh) on 4 vCPUs, summing to 2.3 min.", "r²SCAN+U relaxation, 5 runs (spin-polarised): from 2.4 min (12 atoms, 256 k-points, 3 steps) to 6.0 min (24 atoms, 320 k-points, 4 steps) on 16 vCPUs (Intel Xeon), summing to 20 min.", "r²SCAN+U single point with band energies, 3 runs (24 atoms, spin-polarised): from 49 s (48 k-points, bands at 15 k-points) to 3.6 min (320 k-points, bands at 30 k-points) on 16 vCPUs, summing to 6.1 min.", "r²SCAN+U+SOC single point with band energies, 2 runs (24 atoms, 48 k-points): 4.5 min (bands at 15 k-points) and 28 min (with a search for the band edges over many further k-points) on 16 vCPUs (Intel Xeon).", "Together these used 18 vCPU-hours."]}}